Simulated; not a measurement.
{"formula": "C22H24CuN14O6", "space_group": "P-1", "property": "effective masses", "method": {"name": "r²SCAN+rVV10 without spin–orbit coupling or phonons, as the bare bands' conductivity masses, averaged over each edge's carriers at 300 K", "program": "The DFT code and BoltzTraP2 26.3.1"}, "notes": ["A carrier's mass is the harmonic mean over directions.", "The distance to the next band is the least at one k-point, among the states within 0.1 eV of the edge.", "A density-of-states mass is that of one band with both spins which would hold as many carriers.", "The moments are held in their order, which a real crystal may have lost at 300 K. Another order, even of nearly the same energy, can halve or double a heavy mass.", "Values are capped at 50 mₑ. A heavier mass is only rough, and the interpolation's noise can make it far too light.", "Coordinates of k are in the reciprocal axes of the conventional cell.", "The remaining notes are on the crystal's structure and ground state.", "r²SCAN binds monovalent Cu in oxides too weakly against divalent Cu and the metal, by about 0.1 eV for each Cu atom in our test against measurement. So it makes Cu₂O unstable against CuO and Cu, though the real one is stable.", "Without a U, the gap in r²SCAN+rVV10 of a compound with moments on an open d shell can be several times too narrow.", "r²SCAN+rVV10 can choose the wrong magnetic order, or give one to a crystal that really has none."], "caution": "Some of these results are doubtful; see the notes after them.", "structure": {"cell": {"a": 6.535, "b": 9.108, "c": 10.895, "alpha": 92.36, "beta": 100.63, "gamma": 96.59}, "sites": [["Cu", "1a", 0, 0, 0], ["C", "2i", 0.1649, 0.2867, 0.9172], ["C", "2i", 0.165, 0.309, 0.1127], ["C", "2i", 0.1918, 0.9753, 0.2389], ["C", "2i", 0.2384, 0.0047, 0.3785], ["C", "2i", 0.2422, 0.4292, 0.5166], ["C", "2i", 0.2526, 0.5794, 0.3754], ["C", "2i", 0.2725, 0.5483, 0.8882], ["C", "2i", 0.2896, 0.6174, 0.6939], ["C", "2i", 0.3284, 0.6909, 0.9426], ["C", "2i", 0.3458, 0.7657, 0.7346], ["C", "2i", 0.3652, 0.8008, 0.8618], ["O", "2i", 0.0156, 0.0123, 0.1818], ["O", "2i", 0.3165, 0.9215, 0.1813], ["O", "2i", 0.2925, 0.1238, 0.6857], ["N", "2i", 0.126, 0.2083, 0.0121], ["N", "2i", 0.2238, 0.4278, 0.9601], ["N", "2i", 0.2246, 0.4441, 0.0846], ["N", "2i", 0.2327, 0.4317, 0.3948], ["N", "2i", 0.2531, 0.5101, 0.7681], ["N", "2i", 0.2667, 0.5701, 0.5673], ["N", "2i", 0.2744, 0.6676, 0.477], ["H", "2i", 0.1045, 0.9623, 0.419], ["H", "2i", 0.1608, 0.2475, 0.8218], ["H", "2i", 0.1482, 0.2836, 0.2064], ["H", "2i", 0.2355, 0.3331, 0.5715], ["H", "2i", 0.2526, 0.6216, 0.2841], ["H", "2i", 0.2663, 0.1245, 0.4001], ["H", "2i", 0.2011, 0.0534, 0.7217], ["H", "2i", 0.3382, 0.7157, 0.0416], ["H", "2i", 0.3748, 0.9541, 0.4208], ["H", "2i", 0.3713, 0.8484, 0.6689], ["H", "2i", 0.4107, 0.9147, 0.8981], ["H", "2i", 0.4342, 0.1137, 0.7304]], "relaxed_in": "r²SCAN+rVV10", "starting_structure": "a measured one from the Crystallography Open Database"}, "values": {"electron_mass_mₑ": "over 50", "electron_masses_by_direction_mₑ": {"along [101]": 27, "at 9° from [110]": "over 50", "at 20° from [1−1−1]": "over 50"}, "electron_density_of_states_mass_mₑ": 12, "effective_density_of_conduction_states_at_300_K_per_cm3": 1e+21, "conduction_bottom_at": "zone-boundary point k = (0, 0.5, 0)", "distance_to_the_next_conduction_band_of_its_spin_eV": 0.95, "distance_to_the_conduction_bottom_of_the_other_spin_eV": 0.95, "hole_mass_mₑ": 38, "hole_masses_by_direction_mₑ": {"along [101]": 13, "at 9° from [110]": "over 50", "at 20° from [1−1−1]": "over 50"}, "hole_density_of_states_mass_mₑ": 11, "effective_density_of_valence_states_at_300_K_per_cm3": 8.7e+20, "valence_top_at": "zone-boundary point k = (0, 0, 0.5)", "distance_to_the_next_valence_band_of_its_spin_eV": 0.42, "distance_to_the_valence_top_of_the_other_spin_eV": 0.41}, "ground_state": {"method": "r²SCAN+rVV10", "program": "dft", "energy_above_hull_meV_per_atom": 224, "magnetic_order": "ferromagnetic", "kind_of_order_is_decided_in_this_method": false}, "notes_on_the_results": {"notes": ["Electrons, whose edge lies at the zone-boundary point k = (0, 0.5, 0): 26.7 mₑ along [101], 2500 at 9° from [110] and over 100000 at 20° from [1−1−1], with a harmonic mean of 79. Their density-of-states mass, that of one band with both spins which would hold as many carriers as all their valleys do, is 11.9 mₑ. At the edge's own wavevector, the next band of its spin lies 1.16 eV higher. Among the states within 0.1 eV of the edge, that vertical distance falls to about 0.95 eV. The other spin's edge lies about 0.95 eV higher.", "Holes, whose edge lies at the zone-boundary point k = (0, 0, 0.5): 12.7 mₑ along [101], 2000 at 9° from [110] and 11000 at 20° from [1−1−1], with a harmonic mean of 37.9. Their density-of-states mass, that of one band with both spins which would hold as many carriers as all their valleys do, is 10.7 mₑ. At the edge's own wavevector, the next band of its spin lies 0.68 eV lower. Among the states within 0.1 eV of the edge, that vertical distance falls to about 0.42 eV. The other spin's edge lies about 0.41 eV lower.", "HSE06 puts the valence top at zone-boundary point k = (0.5, −0.5, 0), so the holes' masses may differ from these.", "The gap of these bands, 1.90 eV, is well under HSE06's, 3.78, but HSE06 can overstate the gaps of such compounds, so either may be the nearer.", "The remaining notes are on the crystal's structure and ground state.", "Its volume ends 6% smaller than in the measured structure from which it began. The calculation leaves out thermal and zero-point expansion.", "The magnetic order is undecided, since the lowest states are too close to rank with confidence."], "on_the_method": {"known_error": "We have no test on magnets or on crystals of molecules or on bands as narrow as its electrons' and holes', whose masses depend strongly on the functional, and whose real carriers often hop as small polarons."}}, "run_times": {"this_property": ["r²SCAN+rVV10 single point with band energies, 4 runs (67 atoms, 72 k-points, spin-polarised): from 1.8 min (bands at 67 k-points) to 5.4 min (bands at 320 k-points) on 16 vCPUs (Intel Xeon), summing to 14 min.", "BoltzTraP2, band interpolation and Boltzmann transport (67 atoms, 4 bands, 73 irreducible k-points): 2 s on 4 vCPUs (AMD EPYC).", "Together these used 3.7 vCPU-hours."]}}